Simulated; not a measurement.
{"formula": "Ba6AuAs2N", "space_group": "P2_1/c", "property": "electric field gradients and quadrupole couplings", "method": {"name": "r²SCAN+rVV10", "program": "dft", "known_error": "These runs use's own PAW data, which differ from the ground state's."}, "notes": ["The gradients are for atoms at rest. Vzz is the tensor's principal value of largest size. A coupling is the size of eQVzz/h, for the isotope's tabulated quadrupole moment Q (Stone, IAEA, INDC(NDS)-0833, 2021). A site's number counts its element's sites in the structure's order.", "Spin–orbit coupling is left out, which can move the gradients at and beside Au. In our tests it moved some heavy elements' by next to nothing, and Bi's in Bi₂Se₃ by over half.", "At Ba1, Ba2, Ba3, As and N, a coarser mesh of k-points may change the gradient by up to a quarter, or by 0.04 × 10²¹ V/m² where it is small."], "caution": "Some of these results are doubtful; see the notes after them.", "values": {"sites": {"Ba1": {"Vzz_1e21_V_per_m2": -11.5, "asymmetry": 0.51, "isotope": "137Ba", "quadrupole_coupling_size_MHz": 65.6, "highest_NQR_line_MHz": 34.2}, "Ba2": {"Vzz_1e21_V_per_m2": -16.0, "asymmetry": 0.46, "isotope": "137Ba", "quadrupole_coupling_size_MHz": 91.3, "highest_NQR_line_MHz": 47.3}, "Ba3": {"Vzz_1e21_V_per_m2": 13.8, "asymmetry": 0.51, "isotope": "137Ba", "quadrupole_coupling_size_MHz": 78.5, "highest_NQR_line_MHz": 40.9}, "Au": {"Vzz_1e21_V_per_m2": -35.9, "asymmetry": 0.25, "Vzz_axis": "at 55° to its shortest bond (to Ba)", "isotope": "197Au", "quadrupole_coupling_size_MHz": 474, "highest_NQR_line_MHz": 240}, "As": {"Vzz_1e21_V_per_m2": -4.24, "asymmetry": 0.82, "isotope": "75As", "quadrupole_coupling_size_MHz": 31.9, "highest_NQR_line_MHz": 17.6}, "N": {"Vzz_1e21_V_per_m2": -1.19, "asymmetry": 0.69, "isotope": "14N", "quadrupole_coupling_size_MHz": 0.586, "highest_NQR_line_MHz": 0.542}}}, "structure": {"cell": {"a": 7.602, "b": 8.54, "c": 12.827, "beta": 123.01}, "sites": [["Ba", "4e", 0.1379, 0.1662, 0.4381], ["Ba", "4e", 0.283, 0.7092, 0.4304], ["Ba", "4e", 0.4182, 0.0546, 0.2731], ["Au", "2a", 0, 0, 0], ["As", "4e", 0.1934, 0.1022, 0.7441], ["N", "2d", 0.5, 0, 0.5]], "relaxed_in": "r²SCAN+rVV10", "starting_structure": "a calculated one from the Alexandria database"}, "ground_state": {"method": "r²SCAN+rVV10", "program": "dft", "energy_above_hull_meV_per_atom": 80, "magnetic_order": "none"}, "notes_on_the_results": {"notes": ["By Löwdin's projections in the DFT code, Au's d orbitals hold 9.71 electrons, and dxy + dx²−y² − (dxz + dyz)/2 − dz² is +0.02, with z along the axis of Vzz. These counts move charge from anions to cations, so they compare only between sites with like neighbours, and to about 0.03 electron. A positive imbalance makes Vzz more positive, but uneven p orbitals, which aren't counted, often outweigh it.", "The gradient at Au is less sure than the known error says. Those of linear gold(I) were 11 to 38% too small, and those of square-planar gold(III) up to 1.9 mm/s off, most of all where the measured one is near zero.", "Where the asymmetry is near 1, Vzz's sign and axis say little."]}, "run_times": {"this_property": ["r²SCAN+rVV10 single point with electric field gradients (20 atoms, 280 k-points): 68 s on 16 vCPUs (Intel Xeon).", "r²SCAN+rVV10 single point with electric field gradients on a coarser k-mesh as a check (20 atoms, 126 k-points): 3.3 min on 4 vCPUs (Intel Xeon).", "r²SCAN+rVV10 single point (20 atoms, 126 k-points): 71 s on 16 vCPUs (Intel Xeon).", "Together these used 50 vCPU-minutes."]}}